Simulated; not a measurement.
{"material": "amorphous Sc₀.₆Nb₀.₄O₁.₉ on GaN", "family": "amorphous insulators on GaN and silicon carbide", "design": {"channel": "GaN", "host": "Sc", "guest": "Nb", "share": 0.4, "nitrogen": 0}, "what": "one cell of amorphous Sc₀.₆Nb₀.₄O₁.₉", "formula": "Nb14Sc22O68", "method": "Quenched from the melt with the learned potential PET-MAD, which also gave the vibrations, and relaxed with its cell in r²SCAN (our DFT code). The gap with vibrations is from one snapshot, so its difference from the gap at rest is noisy. A gap is at Γ. It passes over one filled level for every 20 anions, and up to as many empty ones that are spread over fewer than ten atoms. The number of empty levels that are passed over is 3 in r²SCAN, 2 in HSE06, and in dielectric-dependent PBE0 2 at rest and 1 in the snapshot. So those four gaps may not all end on the same level. With 1 empty level passed over in each, and the same filled ones, the gaps would be 3.98, 5.08, 5.91 and 5.59 eV. Our DFT code is version 0.2.0, and VASP is version 6.6.1, in our patched build r10. PET-MAD gives forces in two ways, as the gradient of its energy and by a quicker direct prediction, which needn't agree with it. This cell was quenched with the gradient, and the glasses in the method's own check against measurements with the direct forces. The optical permittivity is from r²SCAN in VASP.", "check_against_measurements": {"summary": "Barriers for holes were compared with 18 photoemission values from three groups, mostly of simple oxides on GaN. A change of insulator within one group's values was 0.63 eV off, against 1.03 eV for predicting no change, but among the metal oxides alone it was hardly better than predicting no change. Barriers for electrons failed the same check (1.6 eV off, no better than no change), and oxynitrides, the interface's own dipole and the other properties are unchecked.", "properties": {"barrier for holes": {"bar": "missed, with an error in a change of 0.63 eV, where 0.5 was allowed and predicting no change gives 1.03", "least_change_taken_as_resolved": "0.65 eV"}}, "failed": {"barrier for electrons": "an error in a change of 1.63 eV, against a bar of 0.50 and 1.60 for predicting no change"}}, "known_limit": "Against 12 measured cases on GaN and SiC, ten of this method's conduction edges were within about 0.8 eV, as often high as low. MgO's was about 3 eV too low, and that of an oxide of Al and Ti 1.5 eV too high. So a change in the barrier for electrons between insulators was no better than predicting none.", "caveats": ["By our own rule, a cell is partly crystallised if its cations' strongest Bragg peak is over half a perfect crystal's. Glassy ones have 0.15 to 0.4 of it, and some lie between.", "The hybrid's gaps of these glasses can miss those of real films by about 2 eV either way. Silica's is 9.9 eV against a measured 8.9 (Afanas'ev and Stesmans, 2000), and MgO's barriers on GaN are 2.3 eV for holes and 0.1 for electrons, against a measured 1.2 and 2.8 (Supardan and colleagues, 2019)."], "quench_ps": 14.1, "partly_crystallised": false, "density_g_cm3": 3.808, "optical_permittivity_zz": 3.897, "gap_ev": {"r2scan": 4.043, "hse06": 5.116, "dielectric_dependent_pbe0": 5.95, "dielectric_dependent_pbe0_with_vibrations": 5.593}, "cations": {"Nb": {"anions_around": 5.5, "median_bond_angstrom": 1.964}, "Sc": {"anions_around": 5.818, "median_bond_angstrom": 2.107}}, "largest_force_left_ev_angstrom": 0.027, "structure_from_learned_potential": {"lattice_angstrom": [[11.402, 0.0, 0.0], [0.0, 11.402, 0.0], [0.0, 0.0, 11.402]], "sites_fractional": [["Nb", 0.1033, 0.9691, 0.2525], ["O", 0.1183, 0.4741, 0.5656], ["O", 0.9272, 0.5197, 0.6824], ["Nb", 0.5016, 0.6016, 0.3271], ["O", 0.3906, 0.698, 0.2377], ["O", 0.5458, 0.2971, 0.5587], ["O", 0.9415, 0.297, 0.7137], ["Sc", 0.5979, 0.7059, 0.5976], ["O", 0.0501, 0.6405, 0.2826], ["O", 0.5245, 0.3593, 0.9809], ["O", 0.5691, 0.8816, 0.5703], ["O", 0.6454, 0.0041, 0.75], ["O", 0.5226, 0.1029, 0.0087], ["O", 0.8788, 0.1159, 0.8488], ["Sc", 0.7822, 0.9713, 0.8463], ["Nb", 0.3181, 0.6161, 0.1096], ["Sc", 0.246, 0.8965, 0.0249], ["O", 0.3669, 0.1875, 0.848], ["Nb", 0.9686, 0.4029, 0.5617], ["Sc", 0.4963, 0.9212, 0.7273], ["O", 0.8239, 0.7134, 0.1139], ["Nb", 0.2521, 0.3353, 0.7952], ["Sc", 0.748, 0.5136, 0.7237], ["O", 0.7924, 0.1652, 0.3647], ["O", 0.1809, 0.1084, 0.3351], ["O", 0.3672, 0.4379, 0.7233], ["O", 0.3906, 0.5861, 0.9689], ["Sc", 0.4709, 0.4491, 0.5741], ["O", 0.8693, 0.9409, 0.6749], ["O", 0.7277, 0.3637, 0.8212], ["O", 0.9437, 0.3155, 0.2186], ["O", 0.1382, 0.4658, 0.7998], ["Sc", 0.9105, 0.7638, 0.7087], ["Nb", 0.556, 0.9587, 0.0788], ["O", 0.4966, 0.7515, 0.7456], ["Sc", 0.5955, 0.4877, 0.0802], ["O", 0.046, 0.6783, 0.808], ["O", 0.4573, 0.4894, 0.193], ["Sc", 0.0526, 0.473, 0.2262], ["Nb", 0.1266, 0.6057, 0.6791], ["O", 0.1227, 0.8638, 0.3683], ["Nb", 0.6979, 0.2414, 0.4911], ["Sc", 0.7559, 0.5079, 0.4092], ["Sc", 0.8116, 0.0054, 0.2723], ["Sc", 0.9641, 0.1195, 0.6659], ["O", 0.9769, 0.075, 0.2657], ["Sc", 0.9955, 0.5288, 0.9052], ["O", 0.3626, 0.2347, 0.1596], ["O", 0.562, 0.7554, 0.3768], ["Sc", 0.0119, 0.7288, 0.1356], ["Sc", 0.5558, 0.9362, 0.3839], ["Nb", 0.7857, 0.2706, 0.2127], ["Sc", 0.3232, 0.3812, 0.2825], ["O", 0.0151, 0.5658, 0.0697], ["O", 0.0754, 0.8982, 0.1009], ["O", 0.4928, 0.0288, 0.2301], ["O", 0.9329, 0.4519, 0.4079], ["O", 0.9124, 0.8454, 0.2719], ["O", 0.7273, 0.3799, 0.1096], ["O", 0.8596, 0.8167, 0.8727], ["O", 0.2457, 0.9702, 0.8685], ["O", 0.1537, 0.3555, 0.317], ["O", 0.6562, 0.5835, 0.2539], ["O", 0.2907, 0.232, 0.646], ["O", 0.2274, 0.4945, 0.1657], ["O", 0.6647, 0.9014, 0.2058], ["O", 0.8239, 0.6708, 0.4134], ["Sc", 0.0454, 0.2249, 0.3482], ["O", 0.6149, 0.6376, 0.989], ["O", 0.7536, 0.6939, 0.6669], ["O", 0.391, 0.498, 0.4117], ["O", 0.3903, 0.0161, 0.4228], ["O", 0.7923, 0.1552, 0.5971], ["O", 0.5975, 0.1008, 0.4852], ["O", 0.4289, 0.8712, 0.0399], ["O", 0.3748, 0.0238, 0.6597], ["O", 0.7387, 0.9234, 0.4145], ["O", 0.2611, 0.9973, 0.1712], ["O", 0.9514, 0.3627, 0.9555], ["O", 0.2779, 0.6516, 0.6943], ["O", 0.8202, 0.5879, 0.8849], ["O", 0.5909, 0.5589, 0.4785], ["Nb", 0.235, 0.0777, 0.7423], ["Sc", 0.9902, 0.7427, 0.4068], ["O", 0.7622, 0.1273, 0.1406], ["O", 0.6911, 0.3486, 0.3458], ["O", 0.1368, 0.2057, 0.8026], ["O", 0.0063, 0.2392, 0.5194], ["Nb", 0.4164, 0.2459, 0.9956], ["O", 0.6722, 0.8865, 0.9713], ["Sc", 0.7401, 0.7562, 0.2876], ["Nb", 0.8613, 0.2826, 0.8537], ["Sc", 0.4195, 0.1587, 0.543], ["Nb", 0.3484, 0.1018, 0.2887], ["O", 0.2834, 0.3527, 0.9564], ["O", 0.1114, 0.026, 0.6524], ["O", 0.5667, 0.5435, 0.6967], ["O", 0.0383, 0.7168, 0.5813], ["Nb", 0.7543, 0.7176, 0.9696], ["O", 0.2055, 0.7247, 0.063], ["O", 0.3753, 0.2397, 0.3845], ["Sc", 0.7193, 0.9869, 0.5826], ["Sc", 0.4232, 0.6016, 0.7965], ["O", 0.7708, 0.3981, 0.5608]]}, "structure_after_r2scan": {"lattice_angstrom": [[11.356, -0.054, -0.021], [-0.054, 11.509, 0.151], [-0.021, 0.151, 11.271]], "sites_fractional": [["Nb", 0.0974, 0.9676, 0.2524], ["O", 0.12, 0.479, 0.5651], ["O", 0.9297, 0.5222, 0.6818], ["Nb", 0.5007, 0.6008, 0.3282], ["O", 0.386, 0.6954, 0.2414], ["O", 0.5502, 0.2962, 0.5623], ["O", 0.9355, 0.3038, 0.718], ["Sc", 0.6012, 0.7065, 0.5954], ["O", 0.0506, 0.6455, 0.2829], ["O", 0.5199, 0.3588, 0.9793], ["O", 0.5733, 0.8824, 0.569], ["O", 0.6494, 0.0042, 0.7464], ["O", 0.5205, 0.1001, 0.0037], ["O", 0.88, 0.1144, 0.8495], ["Sc", 0.7869, 0.9684, 0.8444], ["Nb", 0.3122, 0.6174, 0.112], ["Sc", 0.2404, 0.896, 0.0258], ["O", 0.3587, 0.185, 0.8477], ["Nb", 0.9694, 0.4076, 0.5628], ["Sc", 0.5016, 0.9175, 0.726], ["O", 0.8156, 0.7121, 0.1146], ["Nb", 0.2498, 0.3321, 0.7909], ["Sc", 0.7508, 0.5144, 0.7267], ["O", 0.7887, 0.1655, 0.3604], ["O", 0.1806, 0.105, 0.3356], ["O", 0.3691, 0.436, 0.7276], ["O", 0.3874, 0.5844, 0.9737], ["Sc", 0.4742, 0.4463, 0.5784], ["O", 0.8716, 0.9397, 0.6778], ["O", 0.7263, 0.3641, 0.825], ["O", 0.9461, 0.3191, 0.2223], ["O", 0.1375, 0.4618, 0.8004], ["Sc", 0.9149, 0.7643, 0.7125], ["Nb", 0.552, 0.9558, 0.0742], ["O", 0.4999, 0.7487, 0.7436], ["Sc", 0.5886, 0.4878, 0.0768], ["O", 0.0494, 0.6744, 0.812], ["O", 0.4547, 0.4903, 0.1954], ["Sc", 0.0507, 0.4767, 0.2352], ["Nb", 0.1283, 0.6057, 0.6813], ["O", 0.1232, 0.8665, 0.3732], ["Nb", 0.7, 0.2435, 0.4914], ["Sc", 0.756, 0.5107, 0.4074], ["Sc", 0.8106, 0.01, 0.2666], ["Sc", 0.9736, 0.1297, 0.6719], ["O", 0.9763, 0.0782, 0.266], ["Sc", 0.9956, 0.5246, 0.9094], ["O", 0.3619, 0.2305, 0.1585], ["O", 0.5621, 0.7555, 0.3775], ["Sc", 0.0074, 0.7293, 0.1322], ["Sc", 0.555, 0.9347, 0.3861], ["Nb", 0.7881, 0.2747, 0.2113], ["Sc", 0.3241, 0.3787, 0.2857], ["O", 0.0083, 0.5648, 0.0752], ["O", 0.0718, 0.8986, 0.0988], ["O", 0.4869, 0.02, 0.2266], ["O", 0.9346, 0.46, 0.4059], ["O", 0.9154, 0.8498, 0.2685], ["O", 0.7243, 0.3867, 0.1116], ["O", 0.8652, 0.8146, 0.879], ["O", 0.2383, 0.9706, 0.8673], ["O", 0.1551, 0.3546, 0.3242], ["O", 0.6534, 0.5875, 0.2526], ["O", 0.2964, 0.234, 0.6416], ["O", 0.2238, 0.4937, 0.1681], ["O", 0.6674, 0.9062, 0.1985], ["O", 0.8223, 0.6739, 0.4132], ["Sc", 0.0484, 0.2228, 0.3514], ["O", 0.6115, 0.6299, 0.9707], ["O", 0.7567, 0.6959, 0.6693], ["O", 0.3928, 0.4928, 0.4149], ["O", 0.3916, 0.0143, 0.426], ["O", 0.7984, 0.1567, 0.5954], ["O", 0.5999, 0.1028, 0.4851], ["O", 0.4241, 0.8674, 0.0391], ["O", 0.3799, 0.0247, 0.663], ["O", 0.739, 0.9249, 0.4104], ["O", 0.2566, 0.9948, 0.1721], ["O", 0.9499, 0.358, 0.9595], ["O", 0.2809, 0.6483, 0.6994], ["O", 0.8238, 0.5885, 0.8856], ["O", 0.5927, 0.5591, 0.4796], ["Nb", 0.2369, 0.0769, 0.738], ["Sc", 0.9911, 0.744, 0.4071], ["O", 0.7683, 0.1368, 0.1323], ["O", 0.6941, 0.3513, 0.3465], ["O", 0.1291, 0.2035, 0.7859], ["O", 0.009, 0.2464, 0.5231], ["Nb", 0.4134, 0.243, 0.9947], ["O", 0.6659, 0.8791, 0.9644], ["Sc", 0.7386, 0.7604, 0.2865], ["Nb", 0.857, 0.2791, 0.8598], ["Sc", 0.4256, 0.1588, 0.5426], ["Nb", 0.3466, 0.0973, 0.2887], ["O", 0.2788, 0.3455, 0.9555], ["O", 0.1137, 0.0281, 0.6449], ["O", 0.5704, 0.5428, 0.6983], ["O", 0.0401, 0.7191, 0.5831], ["Nb", 0.7509, 0.7159, 0.9658], ["O", 0.1989, 0.7239, 0.0615], ["O", 0.3801, 0.2351, 0.3818], ["Sc", 0.7255, 0.9896, 0.58], ["Sc", 0.4309, 0.5989, 0.801], ["O", 0.7734, 0.4007, 0.5605]]}, "run_times": ["r²SCAN and HSE06 on the channel's crystal in our DFT code (4 atoms): 11 s on 16 vCPUs (Intel Xeon).", "melt and quench of the insulator on the channel with PET-MAD, 10 runs (287 atoms): 770 to 1,794 s each on 16 vCPUs (AMD EPYC, Intel Xeon).", "r²SCAN relaxation of the stack in our DFT code, 10 runs (377 atoms): 385 to 1,036 s each on 16 vCPUs (AMD EPYC, Intel Xeon).", "melt, quench and vibrations of the glass with PET-MAD, on its energy's gradient, 6 runs (104 atoms): 3,013 to 3,634 s each on 4 vCPUs (AMD EPYC).", "r²SCAN relaxation of the glass in our DFT code, 6 runs (104 atoms): 134 to 355 s each on 16 vCPUs (AMD EPYC, Intel Xeon).", "levels of the glass in our DFT code, once with HSE06 and twice with dielectric-dependent PBE0, 6 runs (104 atoms): 262 to 483 s each on 16 vCPUs (AMD EPYC, Intel Xeon)."]}